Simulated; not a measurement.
{"formula": "Zr3Sb5", "space_group": "P-4n2", "property": "Mössbauer parameters", "of": {"nucleus": "121Sb"}, "method": {"name": "r²SCAN", "program": "dft", "known_error": "In our tests its isomer shifts missed 16 measured ones by 0.5 mm/s on average, and its quadrupole couplings missed 83 measured ones of various elements, three of them Sb's, by 10% in the median."}, "notes": ["The parameters are for atoms at rest. Velocities are for the γ ray of 37.13 keV. The coupling is eQVzz, for the ground level's tabulated quadrupole moment Q of −543 mb (Stone, IAEA, INDC(NDS)-0833, 2021). A site's number counts its element's sites in the structure's order.", "The isomer shift is against InSb, from the density at the nucleus by a straight line that is fitted to the measured shifts of 16 sites. In our tests that line put InSb itself at +0.47 mm/s, and not at zero. How well it ranks similar crystals hasn't been tested.", "Spin–orbit coupling is left out, which can move the gradients at and beside Sb. In our tests it moved some heavy elements' by next to nothing, and Bi's in Bi₂Se₃ by over half.", "Where the asymmetry is near 1, the signs and Vzz's axis say little."], "structure": {"cell": {"a": 6.826, "c": 16.584}, "sites": [["Zr", "2a", 0, 0, 0], ["Zr", "2c", 0, 0.5, 0.25], ["Zr", "4e", 0, 0, 0.3239], ["Zr", "4h", 0, 0.5, 0.5873], ["Sb", "4f", 0.338, 0.162, 0.25], ["Sb", "8i", 0.1542, 0.8126, 0.1533], ["Sb", "8i", 0.1572, 0.2711, 0.4463]], "relaxed_in": "r²SCAN", "starting_structure": "a guess, made by putting other elements into another crystal's structure, and relaxing or resizing it with learned potentials"}, "values": {"sites": {"Sb1": {"isomer_shift_mm_per_s": 0.1, "quadrupole_coupling_mm_per_s": 11.56, "Vzz_1e21_V_per_m2": -26.4, "asymmetry": 0.54, "Vzz_axis": "at 23° to its shortest bond (to Zr)"}, "Sb2": {"isomer_shift_mm_per_s": -0.01, "quadrupole_coupling_mm_per_s": -11.36, "Vzz_1e21_V_per_m2": 25.9, "asymmetry": 0.89, "Vzz_axis": "at 79° to its shortest bond (to Zr)"}, "Sb3": {"isomer_shift_mm_per_s": -0.47, "quadrupole_coupling_mm_per_s": -17.76, "Vzz_1e21_V_per_m2": 40.5, "asymmetry": 0.17, "Vzz_axis": "at 80° to its shortest bond (to Zr)"}}, "mean_isomer_shift_mm_per_s": -0.17}, "ground_state": {"method": "r²SCAN", "program": "dft", "energy_above_hull_meV_per_atom": 28, "magnetic_order": "none"}, "notes_on_the_results": {"notes": ["By Löwdin's projections, Sb1's valence shell holds 1.60 s and 3.45 p electrons, of which the p orbital along the axis of Vzz holds 1.27 electrons, and the two across it 1.09 each on average; Sb2's valence shell holds 1.62 s and 3.47 p electrons, of which the p orbital along the axis of Vzz holds 1.02 electrons, and the two across it 1.23 each on average; Sb3's valence shell holds 1.66 s and 3.48 p electrons, of which the p orbital along the axis of Vzz holds 0.94 electrons, and the two across it 1.27 each on average. These counts move charge from anions to cations, so they compare only between sites with like neighbours, and to about 0.03 electron. In our tests such counts followed large changes of a gradient, but not always those of about 10%. In a few test crystals an s electron was worth about −19 mm/s of shift, and a p electron +1."]}, "run_times": {"this_property": ["r²SCAN single point with electric field gradients, 2 runs (32 atoms): 53 s (72 k-points) and 72 s (128 k-points) on 16 vCPUs (Intel Xeon).", "r²SCAN single point (32 atoms, 150 k-points): 2.0 min on 16 vCPUs (Intel Xeon).", "Together these used 65 vCPU-minutes."]}}